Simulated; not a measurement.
{"formula": "La2YGe2", "space_group": "P4/mbm", "property": "plasma frequency and Fermi velocity", "method": {"name": "r²SCAN", "program": "The DFT code and BoltzTraP2 26.3.1", "known_error": "In our tests on 28 metals, its plasma frequencies missed the measured ones by 13% in the median and were mostly too high, most of all in the magnets Fe and FeSn, at 1.7 and 2.6 times the measured."}, "notes": ["BoltzTraP2 interpolated the bands from 200 irreducible k-points. The sums over the Fermi surface are at 300 K, without spin–orbit coupling. The plasma frequency is Drude's, unscreened. All electrons are taken to have one mean free path λ, which isn't calculated. Correlations that make electrons heavier are left out.", "These are the figures of the magnetic order that is given, and can change much with that order.", "The remaining notes are on the crystal's structure and ground state.", "r²SCAN can give a metal moments that are too large, or that the real one lacks, and can choose the wrong order."], "caution": "The crystal's structure or ground state is in some doubt; see the notes after the results.", "values": {"plasma_frequency_eV": 1.47, "rms_fermi_velocity_1e5_m_per_s": 3.08, "resistivity_times_mean_free_path_1e-16_ohm_m2": 78.1, "lowest_plasma_frequency_eV": 1.36, "highest_plasma_frequency_eV": 1.67, "resistivity_times_mean_free_path_along_best_axis_1e-16_ohm_m2": 63.9, "resistivity_times_mean_free_path_along_worst_axis_1e-16_ohm_m2": 87.8, "spin_polarisation_of_current_percent": 60}, "structure": {"cell": {"a": 8.15, "c": 4.227}, "sites": [["La", "4g", 0.1386, 0.6386, 0], ["Y", "2b", 0, 0, 0.5], ["Ge", "4h", 0.3327, 0.8327, 0.5]], "relaxed_in": "r²SCAN", "starting_structure": "a calculated one from the Alexandria database"}, "ground_state": {"method": "r²SCAN", "program": "dft", "energy_above_hull_meV_per_atom": 39, "magnetic_order": "ferromagnetic", "kind_of_order_is_decided_in_this_method": false}, "notes_on_the_results": {"notes": ["The plasma frequency is 1.36 eV in the ab plane and 1.67 along c, with a root mean square of 1.47.", "The resistivity times λ is 87.8 × 10⁻¹⁶ Ω m² in the ab plane and 63.9 along c, with a harmonic mean of 78.1.", "The mean plasma frequency is 1.31 eV for the majority spin and 0.66 eV for the minority spin, which add in squares. In these sums the two spins have 0.14 and 0.11 states per eV and atom, with root-mean-square velocities of 3.65 and 2.11 × 10⁵ m/s. With one relaxation time, the current's spin polarisation is 60%, in favour of the majority spin.", "The remaining notes are on the crystal's structure and ground state.", "The magnetic order is undecided, since the lowest states are too close to rank with confidence."]}, "run_times": {"this_property": ["r²SCAN single point with band energies, 5 runs (10 atoms, 288 k-points, spin-polarised): from 24 s (bands at 90 k-points) to 39 s (bands at 320 k-points) on 16 vCPUs, summing to 2.7 min.", "BoltzTraP2, band interpolation and Boltzmann transport, 3 runs (10 atoms, 14 bands): from 5 s (40 irreducible k-points) to 5 s (200 irreducible k-points) on 4 vCPUs (AMD EPYC), summing to 15 s.", "Together these used 44 vCPU-minutes."]}}